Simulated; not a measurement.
{"material": "NiAl(110) on LiTaO₃(10−10) (lithium niobate structure)", "family": "metal films on ceramics with which they would react", "design": {"metal": "NiAl(110)", "substrate": "LiTaO3(10-10)"}, "interface": "NiAl(110) on LiTaO₃(10−10) (lithium niobate structure)", "metal_structure": "caesium chloride", "model": "A clean film on a clean face, at 0 K. It is strained to a common cell with at least six of its atoms to a layer, and never to a smaller one or a multiple of that, even where the two lattices match, so it usually meets the face at many different sites. The work of adhesion is the work to part them, or twice the metal's surface energy if that is less. The contact angle follows from it by the Young–Dupré equation.", "method": "r²SCAN+rVV10 with PAW at 450 eV, in the DFT code. The learned potential PET-MAD searched for the face's reconstruction and the film's placing, and DFT relaxed the lowest that it found, with the ceramic's lower half held and the film's outer layers rigid. There is no dipole correction. Each material's crystal and surface energy, and an insulator's band edges, were calculated once beforehand, and aren't among this design's timed runs.", "check_against_measurements": {"summary": "This method failed its check. On 45 pairs that would react, changes in the work of adhesion were 1.3 J/m² from those of liquid drops, mostly read at second hand, where 0.45 was allowed and predicting none gives 0.94. Under half of the large changes had the right sign. The drops' works were divided by 0.78, for temperature. A real drop lies on the products of its reaction, while this film lies on the unreacted crystal. The angle was not scored, and the height and any barrier are unchecked.", "properties": {}}, "warnings": ["There is no Hubbard U, and no spin unless the metal is a magnet, so electrons that pass to the oxide's cations are poorly described.", "The film is perfectly ordered, and none of its elements is let gather at a face. Its contact angle is only formal."], "work_of_adhesion_J_per_m2": 1.11, "work_to_part_J_per_m2": 1.11, "work_to_part_before_sides_relax_J_per_m2": 2.38, "work_to_part_by_PET_MAD_J_per_m2": 0.71, "given_back_as_sides_relax_J_per_m2": {"film": 0.31, "ceramic": 0.96}, "contact_angle_degrees": 116, "metal_surface_energy_J_per_m2": 2.0, "ceramic_surface_energy_mean_of_both_faces_J_per_m2": 1.66, "first_layer_above_highest_ceramic_atom_angstrom": 1.87, "first_layer_to_nearest_ceramic_atom": {"Al–O": {"least_angstrom": 1.83, "mean_angstrom": 2.34, "film_atoms": 6, "film_atoms_near_the_least": 4, "near_means_within_angstrom": 0.35}, "Al–Li": {"least_angstrom": 2.58, "mean_angstrom": 3.19, "film_atoms": 6, "film_atoms_near_the_least": 3, "near_means_within_angstrom": 0.35}, "Al–Ta": {"least_angstrom": 2.91, "mean_angstrom": 3.29, "film_atoms": 6, "film_atoms_near_the_least": 4, "near_means_within_angstrom": 0.35}, "Ni–O": {"least_angstrom": 2.02, "mean_angstrom": 2.78, "film_atoms": 6, "film_atoms_near_the_least": 2, "near_means_within_angstrom": 0.35}, "Ni–Li": {"least_angstrom": 2.83, "mean_angstrom": 3.39, "film_atoms": 6, "film_atoms_near_the_least": 2, "near_means_within_angstrom": 0.35}, "Ni–Ta": {"least_angstrom": 2.56, "mean_angstrom": 3.16, "film_atoms": 6, "film_atoms_near_the_least": 2, "near_means_within_angstrom": 0.35}}, "in_the_top_angstrom_of_a_cell_of_the_bare_face": "4 O and 2 Li", "area_angstrom2": 70.4, "film_principal_strains": [0.0337, -0.0167], "angle_as_laid_between_film_shortest_in_plane_bond_and_face_shortest_repeat_degrees": 0.0, "k_mesh": [5, 2, 1], "electron_barrier_with_HSE06_edges_eV": 1.07, "ceramic_HSE06_gap_on_its_mesh_eV": 5.48, "barrier_range_over_the_middle_atoms_eV": 1.2, "barrier_definition": "The bulk's HSE06 conduction edge, lined up on the electrostatic potential at the slab's middle atoms, less the slab's r²SCAN+rVV10 Fermi level. The range is the span of those atoms' line-ups. That span is between single sites of a thin, relaxed slab, and isn't the mean's error. In 173 test designs the innermost atoms alone moved the mean by at most about 0.25 eV.", "bulk_HSE06_and_r2SCAN_edges_seconds_on_16_CPUs": 25, "crystals": ["LiTaO₃ is indexed in R3c, with a = 5.116 Å, c = 13.763 Å, as DFT relaxed it. It started from the Crystallography Open Database's entry 2101846, which PET-MAD relaxed first.", "NiAl is indexed in Pm-3m, with a = 2.857 Å, as DFT relaxed it. It started from the Crystallography Open Database's entry 9008802, which PET-MAD relaxed first."], "structure_relaxed_by_PET_MAD": {"cell_angstrom": [[-1.782, 4.795, 0.0], [-12.901, -4.795, 0.0], [0.0, 0.0, 27.585]], "elements": ["O", "O", "O", "O", "Li", "Li", "Ta", "Ta", "O", "O", "O", "O", "O", "O", "Li", "Li", "Ta", "Ta", "O", "O", "O", "O", "O", "O", "Li", "Li", "Ta", "Ta", "O", "O", "O", "O", "O", "O", "Li", "Li", "Ta", "Ta", "O", "O", "O", "O", "O", "O", "Li", "Li", "Ta", "Ta", "O", "O", "O", "O", "O", "O", "Li", "Li", "Ta", "Ta", "O", "O", "Al", "Al", "Al", "Al", "Al", "Al", "Ni", "Ni", "Ni", "Ni", "Ni", "Ni", "Al", "Al", "Al", "Al", "Al", "Al", "Ni", "Ni", "Ni", "Ni", "Ni", "Ni", "Al", "Al", "Al", "Al", "Al", "Al", "Ni", "Ni", "Ni", "Ni", "Ni", "Ni", "Al", "Al", "Al", "Al", "Al", "Al", "Ni", "Ni", "Ni", "Ni", "Ni", "Ni"], "positions_angstrom": [[-14.288, -0.324, 5.5], [-6.363, -1.895, 5.5], [-5.072, 1.772, 6.428], [-10.917, -2.257, 6.429], [-4.537, -1.643, 6.149], [-12.741, 0.679, 6.149], [-8.908, 1.935, 6.781], [-0.813, -0.092, 6.781], [-9.426, 0.166, 6.499], [-2.361, 0.91, 6.499], [-8.408, -1.944, 7.792], [-2.968, 3.173, 7.793], [-12.737, -3.861, 8.012], [-7.499, 1.798, 8.012], [-1.18, 2.362, 8.211], [-7.583, -0.162, 8.21], [-3.961, 1.321, 7.727], [-10.369, -1.19, 7.727], [-4.291, -0.567, 7.999], [-11.852, 0.025, 8.0], [-5.011, 1.967, 9.244], [-10.742, -2.364, 9.244], [-9.138, 0.026, 9.415], [-2.234, 1.204, 9.415], [-8.635, -3.21, 9.463], [-2.185, -0.812, 9.463], [-13.212, 0.546, 9.463], [-4.98, -1.851, 9.463], [-13.529, -1.327, 9.662], [-6.443, -0.639, 9.662], [-12.714, -3.669, 10.803], [-7.33, 1.657, 10.811], [-3.993, -0.85, 10.845], [-11.803, 0.456, 10.879], [-5.071, 0.791, 10.741], [-11.545, -1.498, 10.742], [-8.039, -0.225, 10.873], [-1.564, 2.091, 10.884], [-8.45, -2.096, 11.125], [-3.088, 3.298, 11.095], [-9.325, 0.416, 12.241], [-2.197, 0.834, 12.242], [-13.662, -1.539, 12.519], [-6.672, -0.614, 12.5], [-1.792, 4.839, 12.552], [-6.297, -2.493, 12.602], [-4.464, 3.715, 12.438], [-9.208, -3.362, 12.464], [-4.941, 1.699, 12.502], [-10.844, -2.139, 12.446], [-4.209, -0.918, 13.767], [-11.921, 0.284, 13.777], [-8.602, -2.258, 13.946], [-3.336, 3.457, 13.874], [-8.384, -0.354, 13.65], [-2.016, 2.086, 13.705], [-12.192, -1.87, 13.693], [-5.651, 0.474, 13.693], [-12.895, -3.556, 13.998], [-7.388, 1.253, 14.103], [-4.077, -1.373, 15.683], [-2.522, 0.892, 16.168], [-7.454, 1.039, 15.922], [-10.416, -4.159, 15.647], [-8.874, -1.834, 15.736], [-13.819, -1.522, 16.187], [-4.982, 0.973, 16.137], [-1.587, -1.533, 15.92], [-6.455, -1.283, 16.233], [-11.337, -1.709, 16.12], [-8.047, -4.249, 16.236], [-12.905, -3.903, 16.016], [-5.724, -0.246, 18.123], [-4.163, 2.162, 18.044], [-7.286, -2.74, 18.004], [-12.181, -2.782, 18.079], [-10.623, -0.418, 18.119], [-13.732, -5.117, 18.007], [-3.312, -0.308, 18.05], [-14.619, -2.714, 18.112], [-4.832, -2.654, 17.992], [-9.724, -2.801, 17.949], [-8.167, -0.361, 18.016], [-11.254, -5.103, 18.06], [-4.058, -1.522, 20.065], [-2.502, 0.876, 20.065], [-7.396, 0.876, 20.065], [-10.508, -3.92, 20.065], [-8.952, -1.522, 20.065], [-13.846, -1.522, 20.065], [-4.949, 0.876, 20.065], [-1.61, -1.522, 20.065], [-6.505, -1.522, 20.065], [-11.399, -1.522, 20.065], [-8.061, -3.92, 20.065], [-12.955, -3.92, 20.065], [-5.727, -0.323, 22.085], [-4.171, 2.074, 22.085], [-7.283, -2.721, 22.085], [-12.177, -2.721, 22.085], [-10.621, -0.323, 22.085], [-13.733, -5.118, 22.085], [-3.28, -0.323, 22.085], [-14.624, -2.721, 22.085], [-4.836, -2.721, 22.085], [-9.73, -2.721, 22.085], [-8.174, -0.323, 22.085], [-11.286, -5.118, 22.085]]}, "structure_relaxed_by_DFT": {"cell_angstrom": [[-1.782, 4.795, 0.0], [-12.901, -4.795, 0.0], [0.0, 0.0, 27.585]], "elements": ["O", "O", "O", "O", "Li", "Li", "Ta", "Ta", "O", "O", "O", "O", "O", "O", "Li", "Li", "Ta", "Ta", "O", "O", "O", "O", "O", "O", "Li", "Li", "Ta", "Ta", "O", "O", "O", "O", "O", "O", "Li", "Li", "Ta", "Ta", "O", "O", "O", "O", "O", "O", "Li", "Li", "Ta", "Ta", "O", "O", "O", "O", "O", "O", "Li", "Li", "Ta", "Ta", "O", "O", "Al", "Al", "Al", "Al", "Al", "Al", "Ni", "Ni", "Ni", "Ni", "Ni", "Ni", "Al", "Al", "Al", "Al", "Al", "Al", "Ni", "Ni", "Ni", "Ni", "Ni", "Ni", "Al", "Al", "Al", "Al", "Al", "Al", "Ni", "Ni", "Ni", "Ni", "Ni", "Ni", "Al", "Al", "Al", "Al", "Al", "Al", "Ni", "Ni", "Ni", "Ni", "Ni", "Ni"], "positions_angstrom": [[-14.288, -0.324, 5.5], [-6.363, -1.895, 5.5], [-5.072, 1.772, 6.428], [-10.917, -2.257, 6.429], [-4.537, -1.643, 6.149], [-12.741, 0.679, 6.149], [-8.908, 1.935, 6.781], [-0.813, -0.092, 6.781], [-9.426, 0.166, 6.499], [-2.361, 0.91, 6.499], [-8.408, -1.944, 7.792], [-2.968, 3.173, 7.793], [-12.737, -3.861, 8.012], [-7.499, 1.798, 8.012], [-1.18, 2.362, 8.211], [-7.583, -0.162, 8.21], [-3.961, 1.321, 7.727], [-10.369, -1.19, 7.727], [-4.291, -0.567, 7.999], [-11.852, 0.025, 8.0], [-5.011, 1.967, 9.244], [-10.742, -2.364, 9.244], [-9.138, 0.026, 9.415], [-2.234, 1.204, 9.415], [-8.635, -3.21, 9.463], [-2.185, -0.812, 9.463], [-13.212, 0.546, 9.463], [-4.98, -1.851, 9.463], [-13.529, -1.327, 9.662], [-6.443, -0.639, 9.662], [-12.709, -3.663, 10.79], [-7.312, 1.653, 10.798], [-3.991, -0.828, 10.815], [-11.79, 0.445, 10.841], [-5.095, 0.79, 10.746], [-11.529, -1.494, 10.758], [-8.045, -0.244, 10.886], [-1.571, 2.097, 10.895], [-8.438, -2.111, 11.094], [-3.09, 3.306, 11.074], [-9.32, 0.411, 12.227], [-2.203, 0.836, 12.227], [-13.671, -1.563, 12.502], [-6.682, -0.61, 12.478], [-1.846, 4.787, 12.567], [-6.388, -2.512, 12.621], [-4.483, 3.699, 12.425], [-9.233, -3.365, 12.466], [-4.926, 1.707, 12.499], [-10.816, -2.135, 12.446], [-4.209, -0.912, 13.743], [-11.939, 0.269, 13.734], [-8.54, -2.298, 13.91], [-3.312, 3.504, 13.822], [-8.421, -0.361, 13.671], [-2.041, 2.092, 13.686], [-12.2, -1.91, 13.702], [-5.667, 0.476, 13.69], [-12.892, -3.591, 13.97], [-7.394, 1.267, 14.088], [-4.068, -1.35, 15.671], [-2.51, 0.936, 16.117], [-7.457, 1.093, 15.906], [-10.376, -4.205, 15.626], [-8.817, -1.886, 15.718], [-13.806, -1.528, 16.144], [-4.971, 1.003, 16.096], [-1.586, -1.467, 15.856], [-6.437, -1.202, 16.179], [-11.27, -1.725, 16.079], [-8.019, -4.33, 16.18], [-12.844, -3.923, 15.957], [-5.714, -0.202, 18.077], [-4.138, 2.185, 17.984], [-7.265, -2.729, 17.918], [-12.164, -2.769, 18.019], [-10.601, -0.426, 18.078], [-13.717, -5.098, 17.955], [-3.303, -0.292, 17.984], [-14.597, -2.704, 18.082], [-4.818, -2.594, 17.95], [-9.689, -2.827, 17.938], [-8.148, -0.35, 17.98], [-11.234, -5.089, 18.009], [-4.044, -1.505, 20.007], [-2.488, 0.893, 20.007], [-7.383, 0.893, 20.007], [-10.495, -3.902, 20.007], [-8.939, -1.505, 20.007], [-13.833, -1.505, 20.007], [-4.936, 0.893, 20.007], [-1.597, -1.505, 20.007], [-6.492, -1.505, 20.007], [-11.386, -1.505, 20.007], [-8.048, -3.902, 20.007], [-12.942, -3.902, 20.007], [-5.714, -0.306, 22.027], [-4.158, 2.092, 22.027], [-7.27, -2.703, 22.027], [-12.164, -2.703, 22.027], [-10.608, -0.306, 22.027], [-13.72, -5.101, 22.027], [-3.266, -0.306, 22.027], [-14.611, -2.703, 22.027], [-4.822, -2.703, 22.027], [-9.717, -2.703, 22.027], [-8.161, -0.306, 22.027], [-11.273, -5.101, 22.027]]}, "notes_on_the_results": {"warnings": ["By PET-MAD's energies of known phases, these two would react, by 0.15 eV an atom. This is their contact before any new phase has grown."]}, "run_times": ["search of a film's placings with PET-MAD (108 atoms): 140 s on 16 vCPUs (AMD EPYC).", "r²SCAN+rVV10 relaxation of a slab, 5 runs (48 to 108 atoms): 36 to 425 s each on 16 vCPUs (AMD EPYC, Intel Xeon).", "r²SCAN+rVV10 levels of a slab (108 atoms): 98 s on 16 vCPUs (Intel Xeon)."]}